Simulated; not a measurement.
{"formula": "NaCuSe", "space_group": "P4/nmm", "property": "band gap", "method": {"name": "HSE06, without phonons or spin–orbit coupling, but for the values that name the coupling", "program": "dft", "known_error": "In our tests on 80 compounds of Cu or Ag, HSE06 missed the measured gap by 0.35 eV on average, and was usually too narrow."}, "notes": ["The remaining notes are on the crystal's structure and ground state.", "A real form can lie above another if it is made at high pressure or temperature. DFT can also misrank two forms, as r²SCAN puts rutile above anatase, and hcp Co above bcc."], "caution": "The crystal's structure or ground state is in some doubt; see the notes after the results.", "values": {"band_gap_eV": 1.22, "gap_type": "direct", "valence_top_at": "Γ", "conduction_bottom_at": "Γ", "least_direct_gap_eV": 1.22, "band_gap_with_spin_orbit_eV": 1.17}, "structure": {"origin_choice": 2, "cell": {"a": 4.053, "c": 6.826}, "sites": [["Na", "2c", 0.25, 0.25, 0.338], ["Cu", "2a", 0.75, 0.25, 0], ["Se", "2c", 0.25, 0.25, 0.7772]], "relaxed_in": "r²SCAN", "starting_structure": "a measured one from the Crystallography Open Database"}, "ground_state": {"method": "r²SCAN", "program": "dft", "energy_above_hull_meV_per_atom": 41, "band_gap_eV": 0.57, "magnetic_order": "none"}, "notes_on_the_results": {"notes": ["The gap with spin–orbit coupling is HSE06's, less the 0.05 eV that the coupling takes from the gap in r²SCAN on this structure.", "The remaining notes are on the crystal's structure and ground state.", "Another structure of this formula, one built by analogy with a form of KCuSe, in space group P6_3/mmc, lies 16 meV per atom below the crystal."]}, "run_times": {"this_property": ["HSE06 single point with band energies (6 atoms, 128 k-points, bands at 1 k-point): 18 s on 16 vCPUs (AMD EPYC).", "r²SCAN+SOC single point with band energies (6 atoms, 128 k-points, with a search for the band edges over many further k-points): 6 s on 16 vCPUs (AMD EPYC).", "Together these used 6.4 vCPU-minutes.", "Of these, the runs added for a study of the band edges with spin–orbit coupling (methods run: r²SCAN+SOC) used 96 vCPU-seconds.", "A calculation may also rest on runs that weren't added for it."]}}